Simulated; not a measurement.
{"formula": "CaGe4O9", "space_group": "C2", "property": "second-order optical susceptibility", "method": {"name": "r²SCAN perturbation theory to third order, for the electrons at low frequency with the ions held", "program": "The DFT code, with our own scripts for the figures over directions", "known_error": "In our tests on 17 crystals with gaps over 1.5 eV in r²SCAN, a main entry was typically 15% from the one measured with infrared light and at worst 3 times it, in NaNO₂, and small entries were far rougher."}, "notes": ["The response has local fields but no excitons, and keeps r²SCAN's own gap, which is about 4.0 eV on its k-mesh, though a mesh can miss the band edges.", "d is half of χ⁽²⁾, in Voigt's notation with x along a, y along b and z normal to both. Symmetry, and Kleinman's at low frequency, gives the entries that aren't listed, and all change sign in the inverted crystal.", "A powder's d is Kurtz and Perry's root mean square over orientations, which ignores phase matching. The largest d is a size, without its sign.", "Miller's ratio is the powder's d over the cube of the mean linear susceptibility.", "The remaining notes are on the crystal's structure and ground state.", "The gap in r²SCAN is typically 20 to 30% too narrow, by our tests."], "structure": {"cell": {"a": 7.208, "b": 11.119, "c": 4.715, "beta": 116.13}, "sites": [["Ca", "2a", 0, 0, 0], ["Ge", "2a", 0, 0.6865, 0], ["Ge", "2b", 0, 0.5105, 0.5], ["Ge", "4c", 0.2249, 0.286, 0.3173], ["O", "2a", 0, 0.2295, 0], ["O", "4c", 0.1051, 0.8168, 0.8467], ["O", "4c", 0.1441, 0.5718, 0.8755], ["O", "4c", 0.2017, 0.4211, 0.4918], ["O", "4c", 0.2218, 0.6731, 0.4023]], "relaxed_in": "r²SCAN", "starting_structure": "a calculated one from the Open Quantum Materials Database"}, "values": {"powder_d_pm_per_V": 0.41, "largest_d_with_pump_and_harmonic_polarised_alike_pm_per_V": 0.64, "light_polarised_for_that_d": "at θ = 48° from z and φ = 44° from x", "d_pm_per_V": {"d22": 0.44, "d14": -0.37, "d23": -0.32, "d16": -0.16}, "refractive_indices_for_light_polarised": {"at θ = 79° from z and φ = 0° from x": 1.796, "along b": 1.807, "at θ = 11° from z and φ = 180° from x": 1.826}, "miller_ratio_pm_per_V": 0.034}, "ground_state": {"method": "r²SCAN", "program": "dft", "energy_above_hull_meV_per_atom": 27, "magnetic_order": "none"}, "run_times": {"this_property": ["r²SCAN DFPT Raman tensors and χ⁽²⁾ with their ground state (14 atoms, 36 k-points, 80-point k-mesh for the density and further k-points of its own for the field's response): 62 s on 16 vCPUs (AMD EPYC)."]}}